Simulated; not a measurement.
{"formula": "Ag2MgInS4", "space_group": "I-4", "property": "relaxed structure and formation energy", "method": {"name": "r²SCAN", "program": "dft", "known_error": "On compounds other than oxides and halides in our tests, it missed measured formation enthalpies by 0.06 eV per atom and volumes by 1.6% on average. Its competing phases and elements may have used any of our builds. Put on one zero, their energies agreed within 0.13 meV per atom in nine of ten, but about one magnetic run in fifty ended in another state."}, "notes": ["A learned potential took the relaxation's first steps, and DFT finished it. No distortion of lower symmetry was looked for, except any that an order of spins or orbitals brings, so the crystal may be unstable against one.", "The hull is built from a list of measured and predicted phases of these elements, in the same method. Most of those were relaxed by a learned potential and then loosely by DFT, which in a few left the potential's cell as it was.", "In our tests the cohesive energies of 22 transition metals missed by 0.4 eV per atom on average, and a compound carries its elements' errors in proportion.", "The states at the Fermi level are averaged over about 0.1 eV.", "A label such as Ag1 counts that element's sites, in the structure's order.", "Our list of phases has no other structure of this formula, so none was compared."], "values": {"formation_energy_eV_per_atom": -0.638, "energy_above_hull_meV_per_atom": 95, "cohesive_energy_eV_per_atom": 3.35, "band_gap_eV": 0.0, "states_at_fermi_level_per_eV_per_atom": 0.85, "unenhanced_sommerfeld_coefficient_mJ_per_K2_per_mol_of_atoms": 2.0, "density_g_per_cm3": 4.23, "volume_Å3_per_atom": 23.69, "magnetic_order": "none", "dimensions_of_bonding": 3, "is_polar": false, "nearest_neighbours_Å": {"Mg–S": 2.45, "In–S": 2.47, "Ag–S": 2.51}, "neighbours": {"Ag1": "4 S at 2.51 Å [AgS₄ tetrahedron, angles 107 to 114°]", "Ag2": "4 S at 2.52 Å [AgS₄ tetrahedron]", "Mg": "4 S at 2.45 Å [MgS₄ tetrahedron]", "In": "4 S at 2.47 Å [InS₄ tetrahedron]", "S": "1 Mg at 2.45 Å, 1 In at 2.47 Å and 2 Ag at 2.51 and 2.52 Å"}, "lowest_mixture_of_other_formulas": [{"formula": "AgInS2", "space_group": "I-42d", "share_of_atoms": 0.5, "formation_energy_eV_per_atom": -0.576, "structure_is_from": "the Materials Project"}, {"formula": "MgS", "space_group": "Fm-3m", "share_of_atoms": 0.25, "formation_energy_eV_per_atom": -1.677, "structure_is_from": "the Materials Project"}, {"formula": "AgS2", "space_group": "Pa-3", "share_of_atoms": 0.125, "formation_energy_eV_per_atom": -0.08, "structure_is_by_analogy": true}, {"formula": "Ag2S", "space_group": "Cmcm", "share_of_atoms": 0.125, "formation_energy_eV_per_atom": -0.125, "structure_is_from": "the Materials Project"}], "energy_above_that_mixture_meV_per_atom": 95}, "structure": {"cell": {"a": 5.835, "c": 11.131}, "sites": [["Ag", "2a", 0, 0, 0], ["Ag", "2c", 0, 0.5, 0.25], ["Mg", "2b", 0, 0, 0.5], ["In", "2d", 0, 0.5, 0.75], ["S", "8g", 0.2416, 0.2485, 0.6236]], "relaxed_in": "r²SCAN", "before_relaxation": {"source": "a calculated one from the Alexandria database", "space_group": "I-4", "cell": {"a": 5.844, "c": 11.356}, "sites": [["Ag", "2a", 0, 0, 0], ["Ag", "2c", 0, 0.5, 0.25], ["Mg", "2b", 0, 0, 0.5], ["In", "2d", 0, 0.5, 0.75], ["S", "8g", 0.2421, 0.2481, 0.6235]]}}, "notes_on_the_results": {"notes": ["Through its 4 S, each Ag shares corners with 4 Ag (Ag–S–Ag 106°), 4 Mg and 4 In. Through its 4 S, Mg shares corners with 8 Ag and 4 In. Through its 4 S, In shares corners with 8 Ag and 4 Mg.", "The formation energy is relative to fcc Ag, hcp Mg, tetragonal In and orthorhombic S₈.", "No lower state came from starting with parallel or opposed spins. The first, coarse run had moments, which died in the relaxation."]}, "run_times": {"relaxation_and_ground_state": ["The learned potential PET-MAD, first guess at the structure, which DFT may not use (8 atoms): 14 s on 4 vCPUs (AMD EPYC).", "r²SCAN single point, 8 runs (8 atoms): from 8 s (200 k-points, light settings) to 24 s (432 k-points) on 4 vCPUs (AMD EPYC), summing to 2.0 min.", "r²SCAN single point, 4 runs (16 atoms, spin-polarised, light settings): from 15 s (100 k-points) to 24 s (108 k-points) on 16 vCPUs (AMD EPYC), summing to 82 s.", "r²SCAN relaxation, 2 runs (8 atoms, 200 k-points, spin-polarised, 5 steps): 14 to 22 s each on 16 vCPUs (AMD EPYC).", "r²SCAN single point with band energies (8 atoms, 245 k-points, bands at 150 k-points): 11 s on 16 vCPUs (AMD EPYC).", "Together these used 44 vCPU-minutes."]}}